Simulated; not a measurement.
{"formula": "Lu2Ti4O11", "space_group": "C2/c", "property": "point defect", "of": {"defect": "Mg on Lu's site"}, "method": {"name": "HSE06 supercell at one k-point, with the atoms held where r²SCAN left them after a search in PBEsol, and corrected for its size", "program": "VASP 6.6.1, with our DFT code for the band gap and the permittivities, and pydefect 0.10.1 for the correction", "known_error": "Only two deep acceptors' levels were checked, which were 0.06 and 0.13 eV deeper than measured; it binds localised holes less deeply than our study in r²SCAN, by up to 2 eV in the widest gaps."}, "notes": ["Charges from +3 to −1 were calculated, in a supercell of 102 atoms whose images lie 10.0 Å apart. There, at one mean-value k-point, away from Γ, VASP relaxed 15 defect structures with PBEsol, and then, with r²SCAN, the best at each charge that the defect held. A relaxation stops, often at its first step in the second functional, once it is predicted to gain under 4 meV more in the first or 8 meV in the second, and that gain is counted. One that runs out of steps may have up to 50 meV left. The size correction (after Kumagai and Oba) uses a static permittivity of 18 to 47 by axis.", "This Mg has no valence electron left to give once the defect's charge is −1, so at +1 the further holes are on the host's atoms. Only the nearest neighbours are listed, so longer bonds may be left out.", "In such a compound of Ti, HSE06's gap may be too wide as well as too narrow, and the levels' depths err with it.", "The remaining notes are on the crystal's structure and ground state.", "In a wide-gap oxide of Ti, V, Nb, Ta, Mo or W, the gap in r²SCAN is typically 0 to 15% below the measured edge of absorption, by our tests."], "caution": "Some of these results are doubtful; see the notes after them.", "values": {"host_band_gap_eV": 4.81, "stable_charges": [1, -1], "transition_levels": [{"charges": "+1/-1", "above_valence_band_eV": 1.1, "below_conduction_band_eV": 3.71}]}, "structure": {"cell": {"a": 13.235, "b": 4.991, "c": 12.79, "beta": 111.08}, "sites": [["Lu", "8f", 0.1883, -0.0021, 0.1156], ["Ti", "8f", 0.0319, 0.4815, 0.4031], ["Ti", "8f", 0.1118, 0.0161, 0.8236], ["O", "4e", 0, 0.6819, 0.25], ["O", "8f", 0.0427, 0.1607, 0.1681], ["O", "8f", 0.0763, 0.3504, 0.5551], ["O", "8f", 0.1275, 0.2024, 0.9545], ["O", "8f", 0.1641, 0.3103, 0.39], ["O", "8f", 0.2202, 0.1539, 0.7885]], "relaxed_in": "r²SCAN", "starting_structure": "a guess, made by putting other elements into another crystal's structure, and relaxing or resizing it with learned potentials"}, "ground_state": {"method": "r²SCAN", "program": "our DFT code", "energy_above_hull_meV_per_atom": 5, "magnetic_order": "none"}, "notes_on_the_results": {"notes": ["VASP then ran HSE06 on three of the defect's structures and on the perfect cell, with the atoms held. Those are the states that were stable in r²SCAN or might become so, and the hybrid hasn't tested any other charge. The valence-band top is the perfect cell's highest level, moved by r²SCAN's step from its k-point to the true top, and the gap of 4.8 eV is HSE06's by our DFT code.", "As the Fermi level rises through the gap, the defect's charge goes from +1 to −1. (+1/−1) lies 1.10 eV above the valence-band top and 3.71 eV below the conduction-band bottom. It takes more than one electron at once (negative U), and there the charge 0 lies 0.13 eV higher.", "Counting from the valence-band top, the study from r²SCAN's energies, in the same gap, has (+1/0) at 0.89 eV; (0/−1) at 0.95 eV. That study's energy at a charge of 0 isn't plain r²SCAN's, whose self-interaction tends to spread a carrier. The trapped hole's energy is taken from its orbital, as calculated in the same structure without that carrier.", "At a charge of −1, it has 6 O at 2.12 to 2.49 Å, where Lu had 6 O at 2.18 to 2.40 Å. At a charge of +1, it has 5 O at 2.00 to 2.23 Å, where Lu had 6 O at 2.18 to 2.40 Å (of which 1 O is now 2.61 Å away), and lies 0.3 Å off the site, and one O atom has moved 1.0 Å off its site, and two O have formed a bond of 1.50 Å.", "At a charge of +1, HSE06 leaves a force of 0.8 eV/Å, net of any in the perfect cell, on an atom, so that state might gain up to some tenths of an eV by relaxing. With self-interaction taken out, the study in r²SCAN traps a hole 0.95 eV from the valence-band top, at a charge of 0. Methods can differ by half an eV or more on such a carrier, even on one structure."]}, "run_times": {"this_property": ["Our DFT code, r²SCAN single point (34 atoms, 30 k-points): 36 s on 4 vCPUs (Intel Xeon).", "Our DFT code, HSE06 single point with band energies (34 atoms, 25 k-points, bands at 5 k-points): 3.6 min on 16 vCPUs (AMD EPYC).", "Our DFT code, r²SCAN single point with band energies (34 atoms, 54 k-points, bands at 4 k-points): 7 s on 16 vCPUs (AMD EPYC).", "Our DFT code, r²SCAN DFPT Γ-point phonons, permittivity and Born charges with their ground state (34 atoms, 30 k-points, further k-points of its own for the field's response): 2.1 min on 16 vCPUs (AMD EPYC).", "pydefect, finite-size charge corrections, 26 runs: 2 to 5 s each on 4 vCPUs, summing to 69 s.", "Its runs, timed or not, include those on the perfect crystal, and the semilocal search for the defect's structures."]}}